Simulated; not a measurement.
{"formula": "Ca2Pd5Zn2Bi", "space_group": "P4/mbm", "property": "Bader charges", "method": {"name": "r²SCAN, with Bader's analysis of the density", "program": "our DFT code", "known_error": "In our tests on over 100 crystals, our DFT code's and VASP's mean charges of an element differed by 0.01 e in the median, and by about 0.3 e at most, in perchlorates, where our DFT code's match a calculation with all the electrons."}, "notes": ["Sites are numbered by element in the order of the structure's list, and are given only where an element's atoms differ by 0.05 e or more.", "A Bader charge is not an oxidation state: in a salt it's usually smaller, and in an alloy it also counts how the atoms share the space.", "Our own script averages the atoms' charges, and gives any maximum of the density on a bond between two like atoms of a non-metal or metalloid to those atoms.", "Electrons between the atoms, as in an electride, count as an atom's unless the density has a maximum there.", "The values leave out spin–orbit coupling."], "structure": {"cell": {"a": 9.87, "c": 3.786}, "sites": [["Ca", "4g", 0.1778, 0.6778, 0], ["Pd", "2c", 0, 0.5, 0.5], ["Pd", "8j", 0.0699, 0.2148, 0.5], ["Zn", "4g", 0.3826, 0.8826, 0], ["Bi", "2a", 0, 0, 0]], "relaxed_in": "r²SCAN", "starting_structure": "a calculated one from the Alexandria database"}, "values": {"mean_charges_e": {"Ca": 1.4, "Pd": -0.65, "Zn": 0.18, "Bi": 0.07}, "charges_of_unlike_sites_e": {"Pd1": -0.69, "Pd2": -0.64}, "mean_basin_volumes_Å3": {"Ca": 13.3, "Pd": 21.3, "Zn": 13.2, "Bi": 24.8}}, "ground_state": {"method": "r²SCAN", "program": "our DFT code", "energy_above_hull_meV_per_atom": 48, "magnetic_order": "none"}, "run_times": {"this_property": ["Our DFT code, r²SCAN single point with Bader charges (20 atoms, 252 k-points): 24 s on 16 vCPUs (Intel Xeon)."]}}